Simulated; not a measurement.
{"formula": "Tl3BSe3", "space_group": "P2_1/m", "property": "point defect", "of": {"defect": "B on Se's site", "site": ["Se", "4f", 0.2456, 0.5822, 0.1669]}, "method": {"name": "DD-RSH-CAM supercell at one k-point, with the atoms held where r²SCAN+rVV10 left them after a search in PBEsol, and corrected for its size", "program": "VASP 6.6.1, with our DFT code for the band gap and the permittivities, and pydefect 0.10.1 for the correction"}, "notes": ["Charges from +3 to −3 were calculated, in a supercell of 56 atoms whose images lie 12.2 Å apart. There, at one mean-value k-point, away from Γ, VASP relaxed 24 defect structures with PBEsol, and then, with r²SCAN+rVV10, the best at each charge that the defect held. A relaxation stops, often at its first step in the second functional, once it is predicted to gain under 4 meV more in the first or 8 meV in the second, and that gain is counted. One that runs out of steps may have up to 50 meV left. The size correction (after Kumagai and Oba) uses a static permittivity of 22 to 32 by axis. Of two sites it is on the one that is lowest at a charge of −3, by 0.23 eV in PBEsol. Its other charges were started only there, and on another site its levels may differ.", "VASP then ran DD-RSH-CAM on seven of the defect's structures and on the perfect cell, with the atoms held. Those are the states that were stable in r²SCAN or might become so, and the hybrid hasn't tested any other charge. The valence-band top is the perfect cell's highest level, moved by r²SCAN's step from its k-point to the true top, and the gap of 1.3 eV is DD-RSH-CAM's by our DFT code. These values leave out spin–orbit coupling, which narrows the ground state's gap by 0.14 eV. DD-RSH-CAM's share of exact exchange falls from 100% at short range to 11% at long range, which is the inverse of the crystal's electronic permittivity, and is half way between at 0.4 Å.", "The remaining notes are on the crystal's structure and ground state.", "Without spin–orbit coupling, a narrow gap in r²SCAN+rVV10 of a compound of Sb, Te, Hg or Tl can be too wide as well as too narrow.", "With spin–orbit coupling a gap in r²SCAN+rVV10 is usually too narrow, so it needn't be nearer the real one than the gap without."], "caution": "Some of these results are doubtful; see the notes after them.", "values": {"host_band_gap_eV": 1.3, "further_charges_may_be_stable": true}, "structure": {"cell": {"a": 5.546, "b": 10.098, "c": 6.832, "beta": 97.01}, "sites": [["Tl", "2e", 0.1921, 0.25, 0.0201], ["Tl", "4f", 0.2679, 0.5571, 0.6672], ["B", "2e", 0.6071, 0.25, 0.7389], ["Se", "2e", 0.3106, 0.25, 0.5519], ["Se", "4f", 0.2456, 0.5822, 0.1669]], "relaxed_in": "r²SCAN+rVV10", "starting_structure": "a measured one from the Crystallography Open Database"}, "ground_state": {"method": "r²SCAN+rVV10", "program": "our DFT code", "energy_above_hull_meV_per_atom": 0, "magnetic_order": "none"}, "notes_on_the_results": {"notes": ["From another starting structure this defect rearranged the whole cell, so a lower form exists, its energies are upper limits, and its levels may be wrong.", "As the Fermi level rises through the gap, the defect's charge goes from +3 to +1, then 0, then −1. (+3/+1) lies 0.20 eV above the valence-band top and 1.10 eV below the conduction-band bottom. It takes more than one electron at once (negative U), and there the charge +2 lies 0.16 eV higher. (+1/0) lies 0.83 eV above the valence-band top and 0.47 eV below the conduction-band bottom. (0/−1) lies 1.09 eV above the valence-band top and 0.22 eV below the conduction-band bottom.", "Counting from the valence-band top, the study from r²SCAN+rVV10's energies, in HSE06's gap of 1.2 eV, has (+1/0) at 0.58 eV; (0/−1) at 0.94 eV. That puts (+1/0) 0.65 eV and (0/−1) 0.30 eV below HSE06's conduction-band bottom.", "At a charge of −1, it has 1 B at 1.57 Å, where Se had 1 B at 1.96 Å, and lies 1.8 Å off the site, and one Tl atom has moved 1.5 Å towards the defect's site. At a charge of 0, with one unpaired electron and 58% of the atoms' spin on two B and one Se, it has 1 B at 1.57 Å, where Se had 1 B at 1.96 Å, and lies 2.0 Å off the site. At a charge of +1, it has 1 B at 1.62 Å, where Se had 1 B at 1.96 Å, and lies 1.9 Å off the site. At a charge of +3, it has 1 B at 1.59 Å, 1 Se at 1.86 Å and 1 Tl at 2.33 Å, where Se had 1 B at 1.96 Å, and lies 2.4 Å off the site, and one Tl atom has moved 1.1 Å towards the defect's site.", "That near the valence-band top, and at so high a charge, (+3/+1) may not lie in the gap at all, given the error of the correction for the cell's size.", "No charge more positive than +3 was calculated, though it may reach one, so a level may be missing. At a charge of 0 and +3 it has moved so far that it is really an interstitial beside a vacancy. Only the nearest neighbours are listed, so longer bonds may be left out.", "The remark that a lower form exists rests on a run at a charge of +5, beyond the charges that were calculated here. So a further charge may be stable, but that doesn't show a lower form at any of these."], "on_the_method": {"known_error": "This sort of defect wasn't checked systematically, but donors' levels deeper than 0.1 eV were 0.4 eV from measured ones on average, and anion vacancies' 0.2 eV."}}, "run_times": {"this_property": ["Our DFT code, r²SCAN DFPT permittivity and Born charges with their ground state (14 atoms, 60 k-points, further k-points of its own for the field's response): 1.8 min on 16 vCPUs (AMD EPYC).", "Our DFT code, RPA@r²SCAN dielectric matrix at one q-point with its ground state (14 atoms, 2 k-points, 1,584 empty bands, 150 eV screening cutoff): 37 s on 16 vCPUs (AMD EPYC).", "Our DFT code, DD-RSH-CAM single point (14 atoms, 40 k-points): 2.1 min on 16 vCPUs (AMD EPYC).", "Our DFT code, DD-RSH-CAM's screened stand-in single point with band energies (14 atoms, 40 k-points, bands at 5 k-points): 3.8 min on 16 vCPUs (AMD EPYC).", "Our DFT code, r²SCAN single point (14 atoms, 24 k-points): 13 s on 4 vCPUs (AMD EPYC).", "Our DFT code, r²SCAN single point (14 atoms, 108 k-points): 11 s on 16 vCPUs (AMD EPYC).", "Our DFT code, r²SCAN single point with band energies, 3 runs (14 atoms, 24 k-points): from 10 s (bands at 57 k-points) to 13 s (bands at 78 k-points) on 16 vCPUs (AMD EPYC), summing to 33 s.", "Our DFT code, HSE06 single point with band energies (14 atoms, 40 k-points, bands at 5 k-points): 4.2 min on 16 vCPUs (AMD EPYC).", "Our DFT code, r²SCAN single point with band energies (14 atoms, 72 k-points, bands at 4 k-points): 17 s on 4 vCPUs (AMD EPYC).", "Our DFT code, r²SCAN DFPT Γ-point phonons, permittivity and Born charges with their ground state (14 atoms, 60 k-points, further k-points of its own for the field's response): 2.7 min on 16 vCPUs (AMD EPYC).", "pydefect, finite-size charge corrections, 33 runs: 2 to 3 s each on 4 vCPUs, summing to 74 s.", "Its runs, timed or not, include those on the perfect crystal, and the semilocal search for the defect's structures."]}}